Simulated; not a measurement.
{"formula": "SrCr4S7", "space_group": "P2_1", "property": "relaxed structure and formation energy", "method": {"name": "r²SCAN", "program": "dft", "known_error": "On compounds other than oxides and halides in our tests, it missed measured formation enthalpies by 0.06 eV per atom and volumes by 1.6% on average. Its competing phases and elements may have used any of our builds. Put on one zero, their energies agreed within 0.13 meV per atom in nine of ten, but about one magnetic run in fifty ended in another state."}, "notes": ["The hull is built from a list of measured and predicted phases of these elements, in the same method. Most of those were relaxed by a learned potential and then loosely by DFT, which in a few left the potential's cell as it was.", "In our tests the cohesive energies of 22 transition metals missed by 0.4 eV per atom on average, and a compound carries its elements' errors in proportion.", "A label such as Sr1 counts that element's sites, in the structure's order.", "Our list of phases has no other structure of this formula, so none was compared.", "Its gap is called direct or indirect in the zone of the magnetic cell, which is twice as large as the crystal's primitive cell and folds its bands.", "r²SCAN can choose the wrong magnetic order, or give one to a crystal that really has none."], "caution": "Some of these results are doubtful; see the notes after them.", "values": {"formation_energy_eV_per_atom": -1.253, "energy_above_hull_meV_per_atom": 28, "cohesive_energy_eV_per_atom": 4.29, "band_gap_eV": 0.99, "gap_is_direct": false, "least_direct_gap_eV": 1.05, "density_g_per_cm3": 3.81, "volume_Å3_per_atom": 18.88, "magnetic_order": "antiferromagnetic", "kind_of_order_is_decided_in_this_method": true, "net_moment_μB_per_formula_unit": 0.0, "dimensions_of_bonding": 3, "is_polar": true, "nearest_neighbours_Å": {"Cr–S": 2.33, "Sr–S": 3.08}, "neighbours": {"Sr1": "10 S at 3.08 to 3.81 Å [1 more S at 3.97 Å]", "Sr2": "9 S (7 at 3.11 to 3.23 and 2 at 3.65 to 3.74 Å) [2 more S at 3.95 to 3.96 Å]", "Cr1 and Cr8": "6 S at 2.35 to 2.45 Å and 1 Cr at 2.99 Å [CrS₆ octahedron, angles 85 to 98°]", "Cr2 and Cr7": "6 S at 2.34 to 2.49 Å and 2 Cr at 2.91 to 2.99 Å [CrS₆ octahedron, angles 82 to 103°]", "Cr3 and Cr6": "6 S at 2.35 to 2.47 Å [CrS₆ octahedron, angles 81 to 95°]", "Cr4 and Cr5": "6 S at 2.33 to 2.50 Å and 3 Cr at 2.91 to 3.05 Å [CrS₆ octahedron, angles 79 to 101°]", "S1": "3 Cr (1 at 2.36 and 2 at 2.44 Å) and 2 Sr at 3.14 and 3.77 Å", "S2": "3 Cr (1 at 2.44, 1 at 2.47 and 1 at 2.50 Å) and 2 Sr at 3.15 and 3.23 Å", "S3": "3 Cr (1 at 2.34, 1 at 2.35 and 1 at 2.40 Å) and 2 Sr at 3.34 and 3.44 Å", "S4, S6, S9 and S11": "4 Cr at 2.40 to 2.49 Å and 1 Sr at 3.09 to 3.26 Å", "S5 and S10": "3 Cr at 2.35 to 2.37 Å and 1 Sr at 3.08 to 3.11 Å", "S7 and S8": "4 Cr at 2.36 to 2.45 Å", "S12": "3 Cr (1 at 2.33, 1 at 2.36 and 1 at 2.38 Å) and 2 Sr at 3.13 and 3.65 Å", "S13": "3 Cr (1 at 2.40 and 2 at 2.46 Å) and 2 Sr at 3.22 and 3.34 Å", "S14": "3 Cr (1 at 2.38 and 2 at 2.43 Å) and 3 Sr (1 at 3.13, 1 at 3.74 and 1 at 3.81 Å)"}, "shortest_distances_of_other_pairs_Å": {"Sr–Cr": 3.87}, "lowest_mixture_of_other_formulas": [{"formula": "Cr2S3", "space_group": "R-3", "share_of_atoms": 0.833, "formation_energy_eV_per_atom": -1.044, "structure_is_from": "the Materials Project"}, {"formula": "SrS", "space_group": "Fm-3m", "share_of_atoms": 0.167, "formation_energy_eV_per_atom": -2.464, "structure_is_from": "the Materials Project"}], "energy_above_that_mixture_meV_per_atom": 28}, "structure": {"cell": {"a": 5.955, "b": 22.547, "c": 6.749, "beta": 90.23}, "sites": [["Sr", "2a", 0.1669, 0, 0.0984], ["Sr", "2a", 0.3212, 0.6627, 0.8514], ["Cr", "2a", 0.0045, 0.3372, 0.66], ["Cr", "2a", 0.0146, 0.7046, 0.3376], ["Cr", "2a", 0.027, 0.3322, 0.1648], ["Cr", "2a", 0.1466, 0.5795, 0.362], ["Cr", "2a", 0.3658, 0.0831, 0.6283], ["Cr", "2a", 0.4769, 0.3304, 0.9109], ["Cr", "2a", 0.4793, 0.958, 0.5978], ["Cr", "2a", 0.4968, 0.3256, 0.4144], ["S", "2a", 0.0978, 0.1358, 0.4177], ["S", "2a", 0.1046, 0.1231, 0.8836], ["S", "2a", 0.1228, 0.0018, 0.5908], ["S", "2a", 0.1588, 0.7707, 0.5897], ["S", "2a", 0.1635, 0.395, 0.9139], ["S", "2a", 0.1637, 0.7759, 0.0882], ["S", "2a", 0.1901, 0.3931, 0.4122], ["S", "2a", 0.312, 0.2701, 0.6623], ["S", "2a", 0.3302, 0.8865, 0.8363], ["S", "2a", 0.3398, 0.2674, 0.1602], ["S", "2a", 0.342, 0.8923, 0.3356], ["S", "2a", 0.3762, 0.662, 0.3123], ["S", "2a", 0.3973, 0.5396, 0.6191], ["S", "2a", 0.4007, 0.5247, 0.1499]], "relaxed_in": "r²SCAN", "before_relaxation": {"source": "a calculated one from the Open Quantum Materials Database", "space_group": "P2_1/c", "cell": {"a": 6.452, "b": 22.699, "c": 5.801, "beta": 90.68}, "sites": [["Sr", "4e", 0.1374, 0.1759, 0.104], ["Cr", "4e", 0.1245, 0.5008, 0.1954], ["Cr", "4e", 0.3667, 0.7473, 0.0986], ["Cr", "4e", 0.3705, 0.6223, 0.7247], ["Cr", "4e", 0.385, 0.0029, 0.293], ["S", "4e", 0.1255, 0.6995, 0.8424], ["S", "4e", 0.1268, 0.067, 0.4143], ["S", "4e", 0.1272, 0.5514, 0.5803], ["S", "4e", 0.3618, 0.6682, 0.3642], ["S", "4e", 0.3703, 0.0553, 0.9185], ["S", "4e", 0.3714, 0.5667, 0.0739], ["S", "4e", 0.3876, 0.2006, 0.65]]}}, "notes_on_the_results": {"notes": ["DFT reaches this structure both by itself and after a learned potential has taken the relaxation's first steps. No distortion of lower symmetry was looked for, except any that an order of spins or orbitals brings, so the crystal may be unstable against one.", "The crystal's relaxation began in space group P2_1/c with 48 atoms in the primitive cell, and didn't keep that symmetry.", "Through its 10 S, Sr1 shares faces with 1 Sr and 5 Cr, edges with 1 Sr and 4 Cr, and corners with 4 Sr and 9 Cr. Through its 9 S, Sr2 shares faces with 1 Sr and 4 Cr, edges with 1 Sr and 5 Cr, and corners with 2 Sr and 7 Cr. Through its 6 S, each Cr shares faces with 0 to 3 Sr and 0 to 3 Cr, edges with 0 to 2 Sr and 1 to 6 Cr, and corners with 1 to 3 Sr and 1 to 7 Cr (Cr–S–Cr 126 to 156°).", "The formation energy is relative to fcc Sr (ferromagnetic in r²SCAN, unlike the real metal; the moments lower that metal by about 8 meV per Sr atom), antiferromagnetic bcc Cr and orthorhombic S₈.", "Without a U, the gap in r²SCAN of a compound with moments on an open d shell can be several times too narrow."]}, "run_times": {"relaxation_and_ground_state": ["The learned potential PET-OMat, first guess at the structure, which DFT may not use (48 atoms): 10 s on 4 vCPUs (Intel Xeon).", "r²SCAN single point, 86 runs: from 10 s (48 atoms, 12 k-points, spin-polarised) to 4.1 min (96 atoms, 24 k-points, spin-polarised) on 16 vCPUs, summing to 60 min.", "r²SCAN relaxation, 8 runs (spin-polarised): from 32 s (48 atoms, 24 k-points, 5 steps) to 2.8 min (48 atoms, 12 k-points, 7 steps) on 16 vCPUs, summing to 14 min.", "r²SCAN single point with band energies, 4 runs (96 atoms, 24 k-points, spin-polarised): from 91 s (bands at 8 k-points) to 14 min (bands at 47 k-points) on 16 vCPUs, summing to 22 min.", "Together these used 26 vCPU-hours."]}}